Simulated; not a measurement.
{"material": "amorphous SiO₂/largely crystalline HfO₂ with an oxide layer of 50% Ga and 50% Sc, at 3.6×10¹⁴ cations/cm²", "family": "thinner and thicker dipole layers between amorphous silica and largely crystalline hafnia", "design": {"dopant": "Sc", "codopant": "Ga", "share": 50, "cations": 4}, "added_cations_1e14_per_cm2": {"Ga": 1.81, "Sc": 1.81}, "method": "Learned potentials made this structure. NEP89 quenched the two films, and PET-MAD relaxed them, and then, with every mass set to 25 u, melted the middle of the stack at 5000 K, held it at 3200 K for 4.5 ps, cooled it to 1400 K in 9 ps and then to 100 K, and relaxed it. r²SCAN at 500 eV (PAW, Γ point, dipole correction) then relaxed it for up to 12 steps, towards 0.12 eV/Å. Atoms tagged 0 stayed where the potentials put them, and those tagged 2 moved as one body. The undoped stacks' and crystalline oxides' values were calculated beforehand in the DFT code, with the same PAW files. A threshold shift is the vacuum step of a blank, which is the same stack with a layer of HfO₂, less this stack's. The blank's layer has as many cations as this one. What HSE06 adds to the blank is taken from a blank with eight. No cell was tested for whether bonds still join the silica to the hafnia.", "check_against_measurements": "At this dose the method failed its check. With La, Al and Y, mean shifts from the blank were 0.165 V off, where predicting no shift gives 0.166, though the three came out in the measured order. From the stack with no layer, which wasn't the check's zero, they were 0.05 V off. The measured values were interpolated or scaled from other doses, and the other elements and quantities are unchecked at this one. No measured shift was compared for Ga. Measured with Sc alone, in other stacks: −0.05 V for a whole film of its oxide, with fixed charge taken out (Adachi et al., ECS Transactions 11(4), 157, 2007).", "limits": "There is no silicon channel, gate metal or fixed charge, and the layer was put at the interface by hand. The potentials have no explicit long-range electrostatics. PET-MAD's energies favour large dipoles more than r²SCAN's do, so it probably exaggerates differences between layers. The slab's free faces can set its gap. The melt's height is fixed by an assumed volume for each oxide, which the added thickness mostly repeats.", "note": "This is one small glass. Its step scatters from glass to glass by 0.6 to 1.2 V, depending on the layer, so only the mean of many is a prediction. A state's shares are as the DFT code divides it among the atoms, and another division would give other shares.", "zero_of_the_shifts": "The blank only adds HfO₂ to HfO₂, which should shift nothing, yet its vacuum step lies 0.21 ± 0.05 V from that of the stack with no layer, for an unknown cause. So the zero of these shifts is unsure by about that much, and those from the blank were mostly more negative than the measured ones. This layer's mean shift is negative from the blank and positive from the stack with no layer, so the calculation doesn't show which way it moves a threshold.", "threshold_shift_of_all_cells_V": {"mean": -0.055, "standard_error": 0.077, "cells": 127, "mean_from_the_stack_with_no_layer": 0.153}, "r2SCAN": {"vacuum_step_hafnia_less_silica_eV": -0.423, "slab_gap_eV": 3.777, "highest_filled_state_shares": {"Si": 0.0, "O": 0.95, "Hf": 0.05, "Ga": 0.0, "Sc": 0.0}, "lowest_empty_state_shares": {"Si": 0.1, "O": 0.56, "Hf": 0.11, "Ga": 0.2, "Sc": 0.03}, "threshold_shift_V": -1.018, "largest_force_left_eV_per_angstrom": 0.118, "dopants": {"Ga": {"effective_coordination_number": 3.88, "oxygen_bond_angstrom": 1.866, "share_of_its_oxygens_on_Si": 0.75, "share_of_its_oxygens_on_Hf": 0.5}, "Sc": {"effective_coordination_number": 3.88, "oxygen_bond_angstrom": 1.985, "share_of_its_oxygens_on_Si": 1.0, "share_of_its_oxygens_on_Hf": 0.22}}, "Si_O_Si_bridges": 40, "oxygens_on_one_Si": 16, "O_O_bonds": 0}, "structure_from_the_learned_potentials": {"cell_angstrom": [10.5, 10.5, 28.0], "elements": "Si Si Si O O Si O Si O O O O O Si O Si O Si O O O Si O O Si O O O O O Si Si Si O Si Si O Si O O O O Si O Si O O O O O Si Si O O O Si Si O O O Si O O Si O O O O O O O O O O Hf O Hf Hf Hf O O Hf O O O O O O Hf Hf O Hf Hf O O Hf Hf O O Hf Hf Hf O O O Hf O Hf O Hf Hf O O O O O Hf O O Hf O O O O O O O O O O Hf O O O O O Hf O O Hf O O O Hf O Ga O Sc O Sc O O O Ga", "tags": "0111111110000101010111011111001000110011111001111100000000010000100101112111222211211221122121221212212121112212111211221111212112112221212222211111111111", "positions_angstrom": [[6.223, 4.49, 6.733], [7.583, 3.287, 9.182], [10.062, 3.491, 12.556], [0.384, 9.959, 11.475], [7.695, 0.702, 10.886], [1.204, 5.667, 11.012], [0.946, 7.286, 10.986], [7.548, 7.812, 12.875], [0.479, 6.861, 14.227], [4.187, 0.811, 6.082], [7.568, 8.087, 6.184], [6.368, 3.982, 8.261], [7.666, 4.291, 5.985], [4.099, 6.103, 11.798], [9.73, 7.758, 7.665], [7.31, 2.012, 11.756], [4.166, 2.169, 8.277], [0.756, 0.782, 12.381], [9.373, 4.705, 7.92], [6.41, 1.785, 13.045], [4.536, 8.46, 15.7], [0.482, 7.966, 15.378], [4.89, 8.663, 6.538], [6.142, 6.495, 16.527], [6.085, 7.904, 15.603], [7.157, 5.754, 10.142], [6.858, 7.918, 11.403], [2.936, 8.727, 17.973], [3.679, 10.112, 8.376], [10.27, 10.38, 7.393], [7.638, 0.399, 9.244], [9.988, 9.17, 8.407], [6.169, 7.696, 6.993], [6.127, 0.39, 8.558], [6.272, 7.11, 10.072], [3.559, 10.481, 11.766], [9.416, 6.224, 5.636], [9.2, 7.764, 6.131], [0.944, 4.936, 9.58], [2.724, 5.305, 11.372], [2.91, 0.551, 16.858], [0.081, 4.922, 11.972], [1.29, 8.851, 10.625], [8.571, 9.499, 9.084], [10.389, 3.931, 8.932], [4.697, 6.84, 10.432], [0.02, 0.747, 13.836], [9.097, 3.589, 9.913], [2.811, 9.225, 11.001], [8.071, 1.83, 8.558], [9.216, 4.729, 6.289], [3.746, 9.859, 6.756], [6.428, 7.874, 8.617], [5.076, 3.48, 6.128], [2.205, 9.547, 6.215], [0.645, 10.102, 6.06], [0.906, 2.618, 6.39], [0.977, 9.071, 9.027], [0.717, 1.18, 5.588], [6.717, 3.059, 10.615], [3.995, 2.358, 6.656], [5.842, 6.102, 6.695], [2.51, 2.918, 6.264], [4.596, 0.791, 9.039], [4.41, 0.809, 10.641], [0.59, 2.769, 8.01], [10.373, 3.712, 5.714], [8.444, 9.113, 13.039], [10.183, 8.895, 5.365], [6.431, 7.658, 14.062], [4.357, 9.947, 13.028], [5.288, 5.132, 12.318], [9.754, 4.622, 20.813], [2.36, 0.904, 12.387], [4.65, 4.62, 16.902], [5.769, 1.17, 16.7], [1.005, 0.487, 21.106], [6.254, 8.396, 22.203], [2.75, 3.149, 22.205], [6.254, 9.869, 20.814], [9.351, 3.175, 17.27], [1.304, 9.774, 17.38], [6.253, 1.897, 20.62], [9.574, 8.82, 15.544], [1.677, 9.058, 15.145], [4.502, 1.852, 22.578], [1.004, 1.857, 22.578], [1.304, 0.551, 18.974], [10.459, 2.353, 15.937], [9.753, 3.151, 22.206], [2.755, 9.872, 20.82], [9.771, 7.175, 18.401], [6.25, 3.148, 22.205], [5.402, 8.77, 18.538], [1.004, 7.105, 22.579], [9.757, 8.4, 22.207], [2.682, 6.798, 18.316], [2.754, 1.9, 20.62], [8.157, 0.915, 15.38], [4.503, 0.485, 21.105], [4.501, 5.734, 21.099], [8.128, 4.602, 16.982], [6.257, 7.146, 20.616], [4.478, 0.75, 18.954], [7.999, 1.853, 22.577], [8.485, 10.034, 17.299], [4.88, 3.438, 15.379], [6.051, 2.031, 18.54], [8.004, 7.102, 22.572], [1.003, 5.739, 21.103], [6.348, 7.136, 18.582], [1.0, 4.299, 22.632], [6.82, 9.197, 16.228], [0.936, 6.047, 18.997], [1.53, 2.844, 16.923], [4.502, 4.294, 22.626], [6.449, 2.255, 15.013], [7.688, 0.731, 18.699], [9.76, 1.902, 20.622], [2.754, 8.398, 22.205], [8.136, 5.81, 18.823], [3.613, 7.081, 12.965], [6.473, 3.866, 17.817], [4.16, 3.236, 18.271], [8.002, 4.295, 22.628], [7.994, 8.227, 18.206], [9.756, 9.872, 20.819], [3.089, 5.768, 16.705], [10.314, 0.549, 16.671], [6.253, 4.619, 20.813], [2.627, 1.927, 18.337], [10.118, 9.163, 18.348], [4.505, 7.1, 22.572], [2.752, 7.149, 20.619], [9.764, 7.151, 20.619], [4.552, 5.999, 18.886], [8.002, 5.734, 21.101], [7.574, 3.852, 15.202], [2.75, 4.622, 20.817], [8.003, 0.484, 21.106], [4.506, 9.542, 22.63], [8.002, 9.544, 22.631], [1.006, 9.548, 22.635], [4.63, 9.954, 17.23], [10.193, 3.816, 14.18], [9.578, 5.719, 14.381], [0.309, 2.264, 11.83], [7.108, 4.908, 11.869], [8.298, 6.287, 13.047], [3.389, 8.588, 14.063], [0.837, 7.54, 16.942], [9.211, 6.076, 16.192], [8.445, 3.138, 12.387], [9.065, 10.179, 14.342]]}, "structure_after_r2SCAN": {"cell_angstrom": [10.5, 10.5, 28.0], "elements": "Si Si Si O O Si O Si O O O O O Si O Si O Si O O O Si O O Si O O O O O Si Si Si O Si Si O Si O O O O Si O Si O O O O O Si Si O O O Si Si O O O Si O O Si O O O O O O O O O O Hf O Hf Hf Hf O O Hf O O O O O O Hf Hf O Hf Hf O O Hf Hf O O Hf Hf Hf O O O Hf O Hf O Hf Hf O O O O O Hf O O Hf O O O O O O O O O O Hf O O O O O Hf O O Hf O O O Hf O Ga O Sc O Sc O O O Ga", "tags": "0111111110000101010111011111001000110011111001111100000000010000100101112111222211211221122121221212212121112212111211221111212112112221212222211111111111", "positions_angstrom": [[6.223, 4.49, 6.733], [7.593, 3.288, 9.162], [10.143, 3.413, 12.474], [0.455, 9.921, 11.464], [7.741, 0.671, 10.844], [1.262, 5.629, 10.968], [1.022, 7.249, 10.955], [7.659, 7.728, 12.783], [0.578, 6.735, 14.074], [4.187, 0.811, 6.082], [7.568, 8.087, 6.184], [6.368, 3.982, 8.261], [7.666, 4.291, 5.985], [4.166, 5.987, 11.725], [9.73, 7.758, 7.665], [7.36, 1.969, 11.716], [4.166, 2.169, 8.277], [0.845, 0.749, 12.334], [9.373, 4.705, 7.92], [6.444, 1.722, 12.976], [4.626, 8.29, 15.572], [0.589, 7.842, 15.221], [4.89, 8.663, 6.538], [6.241, 6.332, 16.381], [6.176, 7.747, 15.481], [7.226, 5.687, 10.079], [6.934, 7.835, 11.334], [3.033, 8.576, 17.812], [3.679, 10.112, 8.376], [10.27, 10.38, 7.393], [7.647, 0.399, 9.212], [9.988, 9.17, 8.407], [6.169, 7.696, 6.993], [6.127, 0.39, 8.558], [6.324, 7.035, 10.028], [3.632, 10.441, 11.749], [9.416, 6.224, 5.636], [9.2, 7.764, 6.131], [0.962, 4.947, 9.522], [2.775, 5.222, 11.297], [3.032, 0.396, 16.696], [0.136, 4.858, 11.902], [1.346, 8.816, 10.606], [8.571, 9.499, 9.084], [10.389, 3.931, 8.932], [4.754, 6.743, 10.372], [0.083, 0.737, 13.772], [9.11, 3.573, 9.904], [2.868, 9.196, 10.975], [8.073, 1.834, 8.52], [9.216, 4.729, 6.289], [3.746, 9.859, 6.756], [6.428, 7.874, 8.617], [5.076, 3.48, 6.128], [2.205, 9.547, 6.215], [0.645, 10.102, 6.06], [0.906, 2.618, 6.39], [0.977, 9.071, 9.027], [0.717, 1.18, 5.588], [6.75, 3.023, 10.592], [3.995, 2.358, 6.656], [5.842, 6.102, 6.695], [2.51, 2.918, 6.264], [4.596, 0.791, 9.039], [4.432, 0.819, 10.634], [0.59, 2.769, 8.01], [10.373, 3.712, 5.714], [8.56, 9.026, 12.925], [10.183, 8.895, 5.365], [6.523, 7.553, 13.934], [4.474, 9.868, 12.957], [5.357, 5.024, 12.239], [9.877, 4.445, 20.645], [2.443, 0.847, 12.407], [4.748, 4.474, 16.778], [5.87, 1.004, 16.567], [1.128, 0.31, 20.938], [6.376, 8.219, 22.035], [2.872, 2.972, 22.038], [6.376, 9.692, 20.646], [9.494, 3.036, 17.116], [1.408, 9.64, 17.222], [6.376, 1.72, 20.453], [9.681, 8.689, 15.402], [1.755, 8.956, 14.966], [4.624, 1.675, 22.41], [1.126, 1.68, 22.41], [1.421, 0.396, 18.809], [10.616, 2.216, 15.795], [9.876, 2.974, 22.038], [2.878, 9.695, 20.652], [9.893, 7.01, 18.231], [6.373, 2.971, 22.037], [5.486, 8.593, 18.401], [1.126, 6.928, 22.411], [9.879, 8.223, 22.039], [2.799, 6.649, 18.162], [2.877, 1.723, 20.452], [8.225, 0.764, 15.268], [4.626, 0.308, 20.937], [4.624, 5.557, 20.931], [8.261, 4.446, 16.848], [6.379, 6.969, 20.448], [4.587, 0.58, 18.798], [8.122, 1.676, 22.409], [8.596, 9.877, 17.17], [4.97, 3.299, 15.254], [6.16, 1.869, 18.396], [8.127, 6.926, 22.404], [1.126, 5.562, 20.935], [6.471, 6.99, 18.431], [1.122, 4.122, 22.464], [6.915, 9.03, 16.119], [1.056, 5.886, 18.821], [1.685, 2.69, 16.769], [4.625, 4.117, 22.459], [6.549, 2.148, 14.938], [7.804, 0.569, 18.554], [9.882, 1.725, 20.454], [2.877, 8.221, 22.037], [8.249, 5.645, 18.662], [3.699, 6.97, 12.888], [6.61, 3.662, 17.626], [4.296, 3.075, 18.146], [8.124, 4.118, 22.46], [8.114, 8.081, 18.091], [9.879, 9.695, 20.651], [3.184, 5.602, 16.557], [10.416, 0.416, 16.527], [6.375, 4.442, 20.645], [2.763, 1.757, 18.195], [10.243, 8.994, 18.192], [4.628, 6.924, 22.404], [2.875, 6.972, 20.451], [9.887, 6.974, 20.452], [4.674, 5.832, 18.715], [8.125, 5.557, 20.933], [7.697, 3.743, 15.05], [2.873, 4.445, 20.649], [8.126, 0.307, 20.938], [4.628, 9.365, 22.462], [8.125, 9.367, 22.463], [1.128, 9.371, 22.468], [4.736, 9.794, 17.095], [10.313, 3.716, 14.089], [9.683, 5.602, 14.284], [0.409, 2.208, 11.726], [7.193, 4.845, 11.828], [8.406, 6.21, 12.953], [3.483, 8.492, 13.953], [0.963, 7.396, 16.763], [9.32, 5.963, 16.086], [8.53, 3.04, 12.334], [9.172, 10.078, 14.241]]}, "run_times": ["melt and quench of 2 cells with the learned potential PET-MAD, 64 runs (154 atoms): 1,962 to 5,348 s each on 4 vCPUs (AMD EPYC, Intel Xeon).", "r²SCAN relaxation, 128 runs (154 atoms): 89 to 797 s each on 16 vCPUs (AMD EPYC, Intel Xeon).", "HSE06 single point, 4 runs (154 atoms): 390 to 873 s each on 16 vCPUs (AMD EPYC, Intel Xeon)."]}